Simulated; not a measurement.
{"what": "Modifying a surface, as before an etch: H replaced by I, on 4H-SiC(000-1), with one H on each top C atom", "coverage": "1 exchange in the cell, which is 1.0 per nm², or 1/12 for each (1×1) cell of the unreconstructed face", "series": "The coverage changes, through 1, 3, 6, 9 and 12 in the cell.", "method": "Plane-wave PAW DFT in our DFT code, with a smooth cutoff centred on 570 eV, a Γ-centred 3×3 mesh, a dipole correction, and Gaussian smearing of 0.02 eV, extrapolated to zero. Slabs and gases were relaxed in r²SCAN+rVV10. RPBE, rev-vdW-DF2 and HSE06 are single points on the r²SCAN+rVV10 structures and lattice, and of those only rev-vdW-DF2 has dispersion. The cell keeps the untreated lattice, so a modified layer can be strained. Energies have no zero-point, thermal or spin–orbit terms, and none is a barrier. Each slab's energy had a search for lower electronic states, spin-polarised ones included (a lighter one in HSE06). Each gas is the lowest of a few shapes, in each functional's own lowest spin, which needn't be the measured ground state.", "starting_surface": "C₄₈H₂₄Si₄₈, over 98.3 Å². The slab was cut from the bulk crystal, with 4 bilayers and an H-capped back. The lowest bilayer and its H are held. It ends on a hexagonally stacked bilayer, which is one of this polytype's two sorts of terrace.", "search": "Basin hopping with short anneals, on the learned potentials PET-MAD-XS and PET-MAD-S (1.6), which have no spin, tried 5,861 structures, with the added atoms on the surface, in its bonds and beneath it. The lowest structures with other added elements were also tried here, first on a learned potential. The surface's own atoms could move, but none was added or lost beyond the exchange, which fixes only the net composition. A structure didn't count if a molecule had come off (but for a hydride that hydrogen bonds hold), if two like added atoms had bonded, if one lay among the held atoms, or if it stood over 6 Å above the starting top. DFT calculated 1 of them and relaxed 1, with PET-MAD-S choosing the optimiser's steps. The lowest in this cell needn't be the real surface's form, nor one that it can reach.", "known_errors": "This kind's check against measurements passed for structures, and missed for energies and levels. In r²SCAN+rVV10, 25 bond lengths of adatoms on metals, Si and Ge were off by a mean 1.3% (0.03 Å), and the commonest site was right in all 30 layers, though for I on Ni(100) the lowest structure was a rebuilt one, and not the measured overlayer. It overbound H, O, Cl and I on metals by a mean 12% of the bond to the free atom (0.41 eV in 14 cases, against a mark of 8%), and by 28% in the four with a halogen. On those 14, rev-vdW-DF2 erred by 12% and RPBE by 5%. They take the lowest calculated coverage, which can be below the measured one. In r²SCAN+rVV10, eight changes of a work function, ionisation energy or electron affinity were off by a mean 38% (0.51 eV, against a mark of 25%), and 11 of 12 measured signs were right. The largest error was 87% (2.6 eV), for O on diamond, where the search found a rebuilt layer that the real surface needn't have. No binding energy was checked on a semiconductor. Against nine measured enthalpies of reactions among main-group gases, the bare electronic energies were off by a mean 2% (0.16 eV) in r²SCAN+rVV10, 8% in RPBE, 5% in rev-vdW-DF2 and 2% in HSE06. Against four of tungsten's fluorides, which also lack spin–orbit coupling, r²SCAN+rVV10 overbound by a mean 7% (0.9 eV). Removal energies haven't been checked against measurements, and aren't etch rates. They can jump by several eV between coverages, with how well the hole heals. Of about 1,600 whose remaining atoms another calculation also reached, a fifth were over 10% lower with the rest in its lowest known form. RPBE's removal energies can be far below the others'. In one test each on Si, TiN and HfO₂, relaxing the slabs in RPBE at its own volume raised them by 1, 5 and 19% (up to 0.65 eV), which closed under a fifth of that difference. A second search, twice as hard and from another seed, ended over 0.05 eV a cell above or below the first in 3 of 78 plain overlayers, and in 33 of 76 rebuilt layers. Those 33 differed by a median 3% of the mean reaction energy (0.04 eV), and four by over 10%. On the same structures and one k-point, VASP differed from our DFT code by a mean 0.7% in both 173 reaction energies (0.01 eV) and 100 removal energies (0.03 eV).", "lowest_structure_in_r²SCAN+rVV10": "The added atoms lie on the surface, and break none of its back bonds.", "reaction_energies_eV (negative is downhill)": [{"reaction": "H(surface) + HI(g) → I(surface) + H₂(g)", "mean_from_the_starting_surface": {"r²SCAN+rVV10": 0.25, "RPBE": 0.68, "rev-vdW-DF2": 0.19, "HSE06": 0.6}, "methods_on_its_sign": "they agree"}, {"reaction": "H(surface) + 1/2 I₂(g) → I(surface) + 1/2 H₂(g)", "mean_from_the_starting_surface": {"r²SCAN+rVV10": 0.2, "RPBE": 0.64, "rev-vdW-DF2": 0.18, "HSE06": 0.52}, "methods_on_its_sign": "they agree"}], "taking_off_an_atom": {"about": "The energy to take one atom of the surface into the gas, alone or with ligands from within 5 Å. PET-MAD-S ranked up to 12 unlike atoms that have enough within that reach, mostly with only their own and the nearest others, and DFT relaxed what the easiest of those left behind. That had no further search, so each value is an upper bound on its reaction's energy in this cell. A lone atom was taken from a modified site. Bonds and moves are net changes, since a like atom can drop into the hole. Only these products were tried.", "from_the_starting_surface": [{"leaves_as": "Si(g)", "its_unpaired_electrons_in_r²SCAN+rVV10": 2, "energy_eV": {"r²SCAN+rVV10": 12.43, "RPBE": 11.65, "rev-vdW-DF2": 12.36, "HSE06": 12.65}, "methods_on_the_sign": "they agree", "bonds_cut": {"C–Si": 4}, "atoms_tried": 1, "largest_move_of_the_rest_Å": 0.59, "with_the_rest_in_its_lowest_known_form": {"about": "Another calculation reached a lower structure of the remaining atoms, by taking SiH₄ off the surface with added H (4 in the cell). Getting there from this one may take several hops, which weren't calculated.", "energy_eV": {"r²SCAN+rVV10": 11.87, "RPBE": 10.19, "rev-vdW-DF2": 10.94, "HSE06": 11.71}}}]}, "the_modified_layer": {"about": "All in r²SCAN+rVV10, as means over each group. For the surface's own atoms, two numbers are the values before and after the modification. Bonds are judged by distance. A back bond joins two of the starting surface's atoms, other than H and terminal groups, and counts as broken once it's 25% longer or another atom has gone into it. ICOHP (more negative for a stronger covalent bond, and not a bond energy) and the bond order ICOBI come from our DFT code's own, still provisional projection, and compare only between bonds of the same elements. Bader's charges are left out where their basins are in doubt. Löwdin's depend on the projection, and show only trends.", "added_atoms": [{"atoms": "1 I, bonded to 1 C", "height_over_those_Å": 2.19, "Bader_charge_e": -0.05, "Löwdin_charge_e": 0.03, "I–C": {"length_Å": 2.192, "ICOHP_eV": -4.76, "ICOBI": 0.9}}], "lowest_and_highest_added_atom_over_the_starting_top_Å": [1.07, 1.07], "mean_distance_to_the_nearest_like_added_atom_Å": {"I": 10.65}, "the_surface's_atoms": [{"atoms": "1 C, bonded to 1 I of the added atoms", "rise_Å": -0.02, "Bader_charge_e": [-2.19, -2.2], "change_of_Löwdin_charge_e": 0.13, "back_bonds_an_atom": {"before": 3.0, "kept": 3.0}, "kept_back_bonds": {"to": "Si", "length_Å": [1.873, 1.887], "ICOHP_eV": [-7.27, -7.26], "ICOBI": [0.843, 0.826]}}], "broken_back_bonds_in_the_cell": 0}, "levels_eV": {"about": "The edges are the highest filled and lowest empty levels on the mesh, from the vacuum over the top face. The whole slab's are often states of its untreated back, so the upper half's take only levels with a third or more of their weight above about the starting slab's middle, and can jump by 1 eV or more as a level crosses that share. They are a thin slab's, which may be surface states, and aren't the bulk's ionisation energy or electron affinity.", "edges": {"r²SCAN+rVV10": {"before": {"whole_slab": [-4.09, -1.16], "upper_half": [-4.09, -1.16]}, "after": {"whole_slab": [-4.57, -1.95], "upper_half": [-4.57, -1.95]}}, "HSE06": {"before": {"whole_slab": [-4.46, -0.96], "upper_half": [-4.46, -0.96]}, "after": {"whole_slab": [-4.94, -1.68], "upper_half": [-4.94, -1.68]}}}, "rise_of_the_vacuum_level_over_the_held_atoms'_potential": {"r²SCAN+rVV10": 0.48, "RPBE": 0.46, "rev-vdW-DF2": 0.44, "HSE06": 0.47}}, "other_structures": {"others_that_r²SCAN+rVV10_relaxed_to_within_0.01_to_0.2_eV_a_cell": 0}, "structure": {"about": "Relaxed in r²SCAN+rVV10, in Cartesian Å, and without its 72 deepest atoms.", "cell": [[10.652, 0.0, 0.0], [-5.326, 9.225, 0.0], [0.0, 0.0, 30.0]], "added": ["I -2.66 7.69 13.81"], "others": ["H 0.00 3.07 12.74", "H 5.33 3.08 12.74", "H 2.66 7.69 12.74", "H 7.99 4.61 12.74", "H 0.01 6.15 12.74", "H 2.66 1.54 12.74", "H 5.33 0.00 12.74", "H 5.32 6.14 12.74", "H 10.65 0.01 12.74", "H 7.99 1.54 12.74", "H 2.66 4.61 12.74", "C 7.99 4.61 11.64", "C 10.65 0.00 11.64", "C 0.00 6.15 11.64", "C 2.66 1.54 11.64", "C 5.33 0.00 11.64", "C 5.32 6.15 11.64", "C 0.00 3.08 11.64", "C 2.66 7.69 11.64", "C 5.33 3.07 11.64", "C 2.66 4.61 11.64", "C 7.99 1.54 11.64", "C -2.66 7.69 11.62", "Si 1.76 0.02 11.05", "Si -0.87 7.69 11.05", "Si 7.09 6.13 11.05", "Si 4.44 1.54 11.04", "Si -0.89 4.61 11.04", "Si 4.44 7.69 11.04", "Si 7.10 3.07 11.04", "Si 1.77 3.08 11.04", "Si 1.78 6.15 11.04", "Si 4.44 4.61 11.04", "Si 9.76 1.54 11.04", "Si 7.10 0.00 11.04", "C -0.89 7.69 9.16", "C -3.55 9.22 9.16", "C -3.55 6.15 9.16", "C -0.89 4.61 9.15", "C 4.44 1.54 9.15", "C 4.44 7.69 9.15", "C 1.77 3.08 9.15", "C 1.78 6.15 9.15", "C 4.44 4.61 9.15", "C 7.10 0.00 9.15", "C 7.10 3.07 9.15", "C 9.76 1.54 9.15"]}, "run_times": ["r²SCAN+rVV10 relaxation of the starting surface in our DFT code, with other functionals' single points (120 atoms): 1,054 s on 16 vCPUs (Intel Xeon).", "r²SCAN+rVV10 relaxations of a gas in our DFT code, with other functionals' single points, 4 runs (1 to 2 atoms): 29 to 588 s each on 8 vCPUs (AMD EPYC).", "relaxations with the treatment undone, on the learned potential PET-MAD-S (1.6): 121 s on 16 vCPUs (AMD EPYC).", "r²SCAN+rVV10 relaxations of the surfaces that products leave behind, in our DFT code, with other functionals' single points (119 atoms): 2,658 s on 16 vCPUs (Intel Xeon).", "HSE06 single points in our DFT code, from r²SCAN+rVV10's states, 2 runs (120 atoms): 38 to 54 s each on one H100.", "basin hopping on the learned potentials PET-MAD-XS and PET-MAD-S (1.6), 2 runs (120 atoms): 1,360 to 1,385 s each on 16 vCPUs (AMD EPYC, Intel Xeon).", "r²SCAN+rVV10 relaxations of a coverage's candidates in our DFT code, with other functionals' single points (120 atoms): 910 s on 16 vCPUs (Intel Xeon 6975P-C).", "relaxations with a learned potential, and not DFT (120 atoms): 1 s on one shared H100.", "a look for atoms to remove, on the learned potential PET-MAD-S (1.6): 1 s on 16 vCPUs (AMD EPYC)."]}